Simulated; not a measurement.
{"formula": "Y6AgIn", "space_group": "I4/mmm", "property": "magnetic moments under pressure", "method": {"name": "r²SCAN, from cells of slightly less and more volume with the shape and atoms relaxed, at 0 K", "program": "dft", "known_error": "In our tests of r²SCAN on three strongly magnetic metals, the net moment's fall with pressure was within 12% of the measured one in two of them, but three times too small in YFe₂, and in 29 crystals whose d ln m/d ln V was 1 or more, another meta-GGA found no magnetic order in half, and typically differed by a factor of two in the rest."}, "caution": "The crystal's structure or ground state is in some doubt; see the notes after the results.", "structure": {"cell": {"a": 5.324, "c": 16.573}, "sites": [["Y", "4e", 0, 0, 0.2518], ["Y", "8g", 0, 0.5, 0.109], ["Ag", "2a", 0, 0, 0], ["In", "2b", 0, 0, 0.5]], "relaxed_in": "r²SCAN", "starting_structure": "a calculated one from the Alexandria database"}, "values": {"log_moment_slope_with_log_volume": 0.05, "hydrostatic_bulk_modulus_GPa": 50.8}, "ground_state": {"method": "r²SCAN", "program": "dft", "energy_above_hull_meV_per_atom": 41, "magnetic_order": "antiferromagnetic"}, "notes_on_the_results": {"notes": ["With 2% less and more volume (steps of 0.02 in ln V), and the shape and atoms relaxed, in the same magnetic order, the pressure changes by +1.05 and −0.98 GPa, which is a bulk modulus of 50.8 GPa. Each 1% of volume changes a by 0.31% and c by 0.39%.", "The integral of the spin density's size, which is 0.68 μB per atom, changes by −0.15% when squeezed and by +0.06% when stretched, so d ln m/d ln V is 0.05.", "The remaining notes are on the crystal's structure and ground state.", "DFT often gives a metal weak moments that the real one lacks, so this one's may not be real."]}, "run_times": {"this_property": ["r²SCAN relaxation in a fixed cell, 5 runs (16 atoms, 196 k-points, spin-polarised): from 12 s (1 step) to 68 s (3 steps) on 16 vCPUs, summing to 3.0 min."]}}